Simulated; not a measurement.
{"formula": "CoPSe", "space_group": "Pbca", "property": "point defect", "of": {"defect": "Se vacancy"}, "method": {"name": "r²SCAN supercell at one k-point, searched from several starting structures in PBEsol, corrected for its size, and set against HSE06's band edges", "program": "VASP 6.6.1, with our DFT code for the band edges and the permittivity, and pydefect 0.10.1 for the correction", "known_error": "Seven anion vacancies' levels were 0.6 eV from measured ones on average; formation energies were 0.5 eV off for Schottky and Frenkel pairs, nearly all in halides, and a like calculation of neutral oxygen vacancies was 0.8 eV off."}, "notes": ["Charges from +2 to −4 were calculated, in a supercell of 96 atoms whose images lie 11.3 Å apart. There, at one mean-value k-point, away from Γ, VASP relaxed 23 defect structures with PBEsol, and then, with r²SCAN, the best at each charge that the defect held. A relaxation stops, often at its first step in the second functional, once it is predicted to gain under 4 meV more in the first or 8 meV in the second, and that gain is counted. One that runs out of steps may have up to 50 meV left. The size correction (after Kumagai and Oba) uses a static permittivity of 22 to 23 by axis."], "caution": "Some of these results are doubtful; see the notes after them.", "structure": {"cell": {"a": 5.577, "b": 5.659, "c": 11.191}, "sites": [["Co", "8c", 0.0135, 0.1787, 0.1198], ["P", "8c", 0.1264, 0.6807, 0.5648], ["Se", "8c", 0.1184, 0.0703, 0.3237]], "relaxed_in": "r²SCAN", "starting_structure": "a calculated one from the Materials Project"}, "values": {"host_band_gap_eV": 1.47, "stable_charges": null, "transition_levels": [{"charges": "+2/+1", "above_valence_band_eV": 0.51, "below_conduction_band_eV": 0.96}, {"charges": "+1/0", "above_valence_band_eV": 0.64, "below_conduction_band_eV": 0.83}], "formation_energy_with_fermi_level_at_valence_band_top_eV": {"+2": 1.82, "+1": 2.32, "0": 2.96, "-3": 7.54}, "formation_energy_with_fermi_level_in_mid_gap_eV": 2.96, "growth_for_these_energies": {"favours_the_defect": "most", "chemical_potentials_from_elements_at_0_K_eV": {"Se": -0.42}, "in_equilibrium_with": ["solid CoP from the Materials Project"]}, "opposite_growth": {"chemical_potentials_from_elements_at_0_K_eV": {"Se": 0.0}, "in_equilibrium_with": ["elemental Se"], "adds_to_formation_energy_eV": 0.42}, "unpaired_electrons": {"+2": 0, "+1": 1, "0": null}, "capture_of_a_carrier": {"charge_before": 1, "captures": "electron", "zero_phonon_line_eV": 0.83, "relaxation_energy_eV": 0.24, "mean_phonon_energy_meV": 16, "huang_rhys_factor": 14.9, "classical_barrier_to_nonradiative_capture_eV": 0.35, "emission_peak_if_radiative_eV": 0.59, "emission_width_at_300_K_eV": 0.27}}, "ground_state": {"method": "r²SCAN", "program": "our DFT code", "energy_above_hull_meV_per_atom": 0, "magnetic_order": "none"}, "notes_on_the_results": {"notes": ["Aligned by the mean electrostatic potential, HSE06's valence-band top lies 0.32 eV below r²SCAN's, and its conduction-band bottom 0.32 eV above r²SCAN's, whose gap is 0.83 eV with the supercell's settings. Unless it is said below, a deep level stays put while those edges move, so its depth changes by that edge's shift.", "It isn't known whether the defect can turn negative.", "At a charge of 0, its nearest P (at first 2.33 Å away) moves about 0.3 Å inwards, and its 3 nearest Co (at first 2.37 to 2.43 Å away) move about 0.05 Å outwards. At a charge of +1, with one unpaired electron and 52% of the atoms' spin on one Co, its nearest P (at first 2.33 Å away) moves about 0.2 Å outwards, and its 3 nearest Co (at first 2.37 to 2.43 Å away) move about 0.1 Å outwards. At a charge of +2, its nearest P (at first 2.33 Å away) moves about 0.2 Å outwards, and its 3 nearest Co (at first 2.37 to 2.43 Å away) move about 0.1 Å outwards.", "At a charge of +1 the defect can capture an electron from the conduction-band bottom, which frees 0.83 eV. The atoms then move, by 2.9 amu^½ Å in mass-weighted distance, and give 0.24 eV to phonons, so the emission peaks at 0.59 eV. By the forces that set off that motion, the phonons' mean energy is 16 meV, and so the Huang–Rhys factor is 15. That makes the band 0.15 eV wide at half its height in the cold, and 0.27 eV at 300 K. The two states' parabolas cross 0.35 eV up, which is the classical barrier to capture without light. Any error in HSE06's gap passes into these energies. Stiff modes rule the phonons' mean energy, so the Huang–Rhys factor is a lower bound. In our tests in GaN, this method's emission peaks were 0.15 to 0.9 eV too low.", "The spin isn't settled, since with two unpaired electrons the charge of 0 lies only about 0.07 eV higher than with none.", "These further numbers aren't settled. A state at a charge of −2 isn't counted, since a carrier is too loosely held for this method to be trusted on its energy. If it is counted, then by r²SCAN's own states, at +2, +1, 0, −1, −2 and −3, (0/−2) lies 0.04 eV below the conduction-band bottom. A carrier in a wide orbital is counted from its band edge there, and moves with it from r²SCAN to HSE06. The energy of so spread an electron depends on the cell. At its one k-point, the perfect crystal's lowest empty level lies 0.12 eV above the conduction-band bottom.", "A separate search, for the crystal's doping limits, found this defect lower, with a formation energy at the valence-band top of 4.25 eV at a charge of −1. So which charges are stable isn't settled, nor is any level or energy that this undercuts.", "These numbers aren't settled, and are only for information. The charges that came out stable are +2, +1 and 0. With the Fermi level at the valence-band top, the formation energy came out at 4.43 eV at a charge of −1.", "At a charge of −3, where it isn't stable, the last carriers may be the band's own, which only so small a cell holds near the defect. The charge +1 is stable by only 0.06 eV, which is within this method's error, so it may not be stable at all. Each charge's spin was chosen at a k-point that splits degenerate levels, and in PBEsol unless another came close there, so a higher one may be the true one. HSE06 may make the gap of a non-magnetic compound of Co far too wide, as it does pyrite's by over 1 eV, so levels may lie nearer one edge or both than is given. The edges' error also passes into the formation energies of charged states, and of those with a shallow or localised carrier.", "The remaining notes are on the crystal's structure and ground state.", "At its size, the gap in r²SCAN is typically 20 to 40% too narrow, by our tests, and can be under half the real one."]}, "run_times": {"this_property": ["Our DFT code, r²SCAN single point (24 atoms, 24 k-points): 16 s on 4 vCPUs (Intel Xeon).", "Our DFT code, HSE06 single point with band energies (24 atoms, 75 k-points, bands at 6 k-points): 9.3 min on 32 vCPUs (Intel Xeon).", "Our DFT code, r²SCAN single point with band energies (24 atoms, 64 k-points, bands at 4 k-points): 47 s on 4 vCPUs (Intel Xeon).", "Our DFT code, r²SCAN DFPT Γ-point phonons, permittivity and Born charges with their ground state (24 atoms, 64 k-points, further k-points of its own for the field's response): 4.0 min on 16 vCPUs (Intel Xeon).", "pydefect, finite-size charge corrections, 28 runs: 1 to 4 s each on 4 vCPUs, summing to 67 s.", "Its runs, timed or not, include those on the perfect crystal, and any on an element, but not those behind its hull of competing phases."]}}